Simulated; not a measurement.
{"formula": "LiMnCl4", "space_group": "P-1", "property": "orbital make-up of the electronic states", "method": {"name": "r²SCAN+U+rVV10 (U = 1.7 eV on Mn), with Löwdin's projections of the states", "program": "our DFT code", "known_error": "In our tests on eleven compounds of Cr to Ni, VASP's U, which acts on other orbitals than our DFT code's, gave the d states 1 to 9 points more of the valence edge, in one made the lowest empty state another band's, and moved the d states' centre up by up to 0.4 eV and the anion's p down by up to 0.6 in the five where those were compared, while another choice of orbitals often changes a share by 10 to 60% of itself."}, "notes": ["Our DFT code projects the states on free atoms' orbitals, made orthogonal by Löwdin's method, and our own script averages over energy, so counts and shares are approximate.", "A shell's centre is the mean energy of the middle 80% of its filled states, over all its element's atoms, and its marks are the means around their 10% and 90% points. Its count includes its share of the bonds, so a formally empty shell has one too.", "Energies are from the valence-band top, and states are counted down to −12 eV, or −17 for Cl 3p. A shell may have gaps between its marks, so its centre is a mean and needn't be a level. Weight in a distant band can pull a mark far out, and the centre too.", "The U lowers the filled states of the shell that it acts on and raises the empty ones, so these figures depend on its size.", "The shares of the highest filled and the lowest empty state are means over any states that are degenerate with them. Those within 0.3 eV can differ, since a flatter band nearby can outweigh that state.", "The rest of the states lies in shells that aren't named, such as most elements' outer s, or in no orbital, as between the atoms. Most metals' empty p shells aren't projected on, so their neighbours' counts and shares take in part of that weight.", "The remaining notes are on the crystal's structure and ground state.", "In our tests on five chlorides and bromides, the gap in r²SCAN with a U was up to 1.5 eV too narrow.", "r²SCAN+U+rVV10 can choose the wrong magnetic order, or give one to a crystal that really has none."], "caution": "The crystal's structure or ground state is in some doubt; see the notes after the results.", "values": {"filled_shells": {"Mn 3d": {"electrons_per_atom": 5.1, "centre_eV": -3.41, "lower_mark_eV": -4.4, "upper_mark_eV": -1.1}, "Cl 3p": {"electrons_per_atom": 5.5, "centre_eV": -1.78, "lower_mark_eV": -3.7, "upper_mark_eV": -0.4}}, "shares_within_0.3_eV_of_the_valence_band_top_percent": {"Cl 3p": 82, "Mn 3d": 16, "the rest": 1}, "shares_within_0.3_eV_of_the_conduction_band_bottom_percent": {"Cl 3p": 59, "Mn 3d": 38, "the rest": 3}, "shares_of_the_highest_filled_state_percent": {"Cl 3p": 72, "Mn 3d": 26, "the rest": 2}, "shares_of_the_lowest_empty_state_percent": {"Cl 3p": 57, "Mn 3d": 40, "the rest": 3}}, "structure": {"cell": {"a": 3.629, "b": 6.115, "c": 6.017, "alpha": 100.92, "beta": 102.27, "gamma": 92.24}, "sites": [["Li", "1a", 0, 0, 0], ["Mn", "1e", 0.5, 0.5, 0], ["Cl", "2i", 0.1462, 0.3829, 0.24], ["Cl", "2i", 0.408, 0.1495, 0.7713]], "relaxed_in": "r²SCAN+U+rVV10 (U = 1.7 eV on Mn)", "starting_structure": "a calculated one from the Alexandria database"}, "ground_state": {"method": "r²SCAN+U+rVV10", "program": "our DFT code", "energy_above_hull_meV_per_atom": 0, "magnetic_order": "antiferromagnetic"}, "notes_on_the_results": {"notes": ["The remaining notes are on the crystal's structure and ground state.", "The electrons with a U may settle in several states, and this is the lowest that a search found in this cell."]}, "run_times": {"this_property": ["Our DFT code, r²SCAN+U+rVV10 single point with density of states (12 atoms, 100 k-points, 900-point k-mesh for the density of states, spin-polarised): 76 s on 16 vCPUs (Intel Xeon)."]}}